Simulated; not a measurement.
{"formula": "RuO4", "space_group": "C2/c", "property": "orbital make-up of the electronic states", "method": {"name": "r²SCAN+rVV10, with Löwdin's projections of the states", "program": "our DFT code", "known_error": "In our tests on 61 crystals, our DFT code and VASP agreed within 0.05 eV on a centre and 1 point on a share nine times in ten, but another choice of orbitals often changes a share by 10 to 60% of itself, and typically moves a centre by 0.1 eV, or by 0.3 for an early metal's d and 0.7 for a metal's p."}, "notes": ["Our DFT code projects the states on free atoms' orbitals, made orthogonal by Löwdin's method, and our own script averages over energy, so counts and shares are approximate.", "A shell's centre is the mean energy of the middle 80% of its filled states, over all its element's atoms, and its marks are the means around their 10% and 90% points. Its count includes its share of the bonds, so a formally empty shell has one too.", "What a shell has below the lowest energy that is counted, as in the 2s bands of N, O and F, is left out, so its count can be short.", "Energies are from the valence-band top, and states are counted down to −12 eV. A shell may have gaps between its marks, so its centre is a mean and needn't be a level. Weight in a distant band can pull a mark far out, and the centre too.", "The shares of the highest filled and the lowest empty state are means over any states that are degenerate with them. Those within 0.3 eV can differ, since a flatter band nearby can outweigh that state.", "The rest of the states lies in shells that aren't named, such as most elements' outer s, or in no orbital, as between the atoms. Most metals' empty p shells aren't projected on, so their neighbours' counts and shares take in part of that weight.", "The remaining notes are on the crystal's structure and ground state.", "In a crystal of molecules, the gap in r²SCAN+rVV10 was typically 35 to 45% narrower than by G₀W₀ in our tests."], "structure": {"cell": {"a": 9.104, "b": 4.285, "c": 8.239, "beta": 116.61}, "sites": [["Ru", "4e", 0, 0.2444, 0.25], ["O", "8f", 0.1188, 0.0171, 0.4272], ["O", "8f", 0.1197, 0.4715, 0.1918]], "relaxed_in": "r²SCAN+rVV10", "starting_structure": "a calculated one from the Materials Project"}, "values": {"filled_shells": {"Ru 4d": {"electrons_per_atom": 5.0, "centre_eV": -4.93, "lower_mark_eV": -5.4, "upper_mark_eV": -4.5}, "O 2p": {"electrons_per_atom": 4.5, "centre_eV": -1.75, "lower_mark_eV": -5.1, "upper_mark_eV": -0.2}}, "shares_within_0.3_eV_of_the_valence_band_top_percent": {"O 2p": 99, "the rest": 1}, "shares_within_0.3_eV_of_the_conduction_band_bottom_percent": {"O 2p": 59, "Ru 4d": 38, "the rest": 3}, "shares_of_the_highest_filled_state_percent": {"O 2p": 99, "the rest": 1}, "shares_of_the_lowest_empty_state_percent": {"O 2p": 57, "Ru 4d": 38, "the rest": 4}}, "ground_state": {"method": "r²SCAN+rVV10", "program": "our DFT code", "energy_above_hull_meV_per_atom": 89, "magnetic_order": "none"}, "run_times": {"this_property": ["Our DFT code, r²SCAN+rVV10 single point with density of states (10 atoms, 7×7×7 k-mesh, 15×15×15 k-mesh for the density of states): 53 s on 16 vCPUs (Intel Xeon)."]}}